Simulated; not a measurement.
{"formula": "C4H10N4S2", "space_group": "P2_1/c", "property": "band gap", "method": {"name": "HSE06, without phonons or spin–orbit coupling, but for the values that name the coupling", "program": "dft", "known_error": "In our tests on crystals of molecules or rare-gas atoms, HSE06's gap was 2 to 4.6 eV narrower than our G₀W₀'s and 3.8 narrower than one measured band gap, though 0.3 above one edge of absorption."}, "notes": ["HSE06's band edges were sought on its k-mesh, at points where the ground state's bands lie at or near their edges, and where its own levels pointed to a narrower gap. So a place that symmetry doesn't fix is usually taken from those bands, and is only rough.", "Coordinates of k are in the reciprocal axes of the conventional cell."], "structure": {"cell": {"a": 6.994, "b": 7.68, "c": 16.025, "beta": 102.2}, "sites": [["C", "4e", 0.0393, 0.0911, 0.0108], ["C", "4e", 0.0644, 0.5866, 0.1574], ["C", "4e", 0.4294, 0.0511, 0.4664], ["C", "4e", 0.4497, 0.5234, 0.3619], ["H", "4e", 0.0527, 0.688, 0.5283], ["H", "4e", 0.0903, 0.2574, 0.1157], ["H", "4e", 0.0991, 0.621, 0.3869], ["H", "4e", 0.1335, 0.0459, 0.1411], ["H", "4e", 0.1883, 0.1026, 1.0005], ["H", "4e", 0.2792, 0.0358, 0.4746], ["H", "4e", 0.3468, 0.057, 0.3348], ["H", "4e", 0.3995, 0.6452, 0.8749], ["H", "4e", 0.4185, 0.0044, 0.6297], ["H", "4e", 0.4667, 0.1893, 0.4691], ["N", "4e", 0.0416, 0.13, 0.1013], ["N", "4e", 0.1501, 0.0161, 0.6243], ["N", "4e", 0.3593, 0.6272, 0.392], ["N", "4e", 0.4399, 0.5142, 0.8806], ["S", "4e", 0.0553, 0.2305, 0.2998], ["S", "4e", 0.4224, 0.6184, 0.6779]], "relaxed_in": "r²SCAN+rVV10", "starting_structure": "a measured one from the Crystallography Open Database"}, "values": {"band_gap_eV": 5.71, "gap_type": "indirect, but nearly direct", "valence_top_at": "Γ", "conduction_bottom_at": "near k = (0, 0.29, 0)", "least_direct_gap_eV": 5.73, "least_direct_gap_at": "zone-boundary point k = (0.5, 0, 0)", "band_gap_with_spin_orbit_eV": 5.71}, "ground_state": {"method": "r²SCAN+rVV10", "program": "dft", "energy_above_hull_meV_per_atom": 115, "band_gap_eV": 4.87, "magnetic_order": "none"}, "notes_on_the_results": {"notes": ["At their nearest, the two edges' k-points lie 0.24 Å⁻¹ apart.", "Spin–orbit coupling doesn't change the gap in r²SCAN on this structure, and so is taken not to change HSE06's."]}, "run_times": {"this_property": ["HSE06 single point with band energies (80 atoms, 9 k-points, bands at 9 k-points): 49 s on 32 vCPUs (Intel Xeon).", "r²SCAN single point, 2 runs (80 atoms): 17 s (12 k-points) and 21 s (48 k-points) on 16 vCPUs (Intel Xeon).", "r²SCAN single point with band energies, 2 runs (80 atoms, 12 k-points): 46 s (bands at 60 k-points) and 50 s (bands at 48 k-points) on 16 vCPUs (Intel Xeon).", "r²SCAN+SOC single point with band energies (80 atoms, 12 k-points, with a search for the band edges over many further k-points): 47 s on 16 vCPUs (Intel Xeon).", "Together these used 74 vCPU-minutes.", "Of these, the runs added for a study of the band edges with spin–orbit coupling (methods run: r²SCAN, r²SCAN+SOC) used 48 vCPU-minutes.", "A calculation may also rest on runs that weren't added for it."]}}